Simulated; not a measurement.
{"formula": "ZrNiIn", "space_group": "Pmma", "property": "relaxed structure and formation energy", "method": {"name": "r²SCAN", "program": "dft", "known_error": "On alloys and other crystals with few anions or none in our tests, it missed measured formation enthalpies by 0.05 eV per atom and volumes by 1.5% on average. Its competing phases and elements may have used any of our builds. Put on one zero, their energies agreed within 0.13 meV per atom in nine of ten, but about one magnetic run in fifty ended in another state."}, "notes": ["A learned potential took the relaxation's first steps, and DFT finished it. No distortion of lower symmetry was looked for, except any that an order of spins or orbitals brings, so the crystal may be unstable against one.", "The hull is built from a list of measured and predicted phases of these elements, in the same method. Most of those were relaxed by a learned potential and then loosely by DFT, which in a few left the potential's cell as it was.", "In our tests the cohesive energies of 22 transition metals missed by 0.4 eV per atom on average, and a compound carries its elements' errors in proportion.", "The states at the Fermi level are averaged over about 0.1 eV.", "A label such as Zr1 counts that element's sites, in the structure's order.", "The formation energy is relative to ω-Zr (lower in r²SCAN than its usual form), ferromagnetic fcc Ni and tetragonal In."], "values": {"formation_energy_eV_per_atom": -0.497, "energy_above_hull_meV_per_atom": 0, "cohesive_energy_eV_per_atom": 4.74, "band_gap_eV": 0.0, "states_at_fermi_level_per_eV_per_atom": 0.37, "unenhanced_sommerfeld_coefficient_mJ_per_K2_per_mol_of_atoms": 0.87, "density_g_per_cm3": 8.22, "volume_Å3_per_atom": 17.84, "magnetic_order": "none", "dimensions_of_bonding": 3, "is_polar": false, "nearest_neighbours_Å": {"Ni–Ni": 2.49, "Ni–In": 2.61, "Zr–Ni": 2.68}, "neighbours": {"Zr1": "5 Ni (4 at 2.75 and 1 at 2.90 Å), 6 In (2 at 3.03 and 4 at 3.14 Å) and 2 Zr at 3.45 Å", "Zr2": "5 Ni (2 at 2.68, 2 at 2.71 and 1 at 3.07 Å), 6 In (2 at 3.09, 2 at 3.15 and 2 at 3.25 Å) and 3 Zr (1 at 3.30 and 2 at 3.45 Å)", "Ni1": "6 In at 2.61 Å and 3 Zr (1 at 2.90 and 2 at 3.07 Å)", "Ni2": "1 Ni at 2.49 Å, 6 Zr (2 at 2.68, 2 at 2.71 and 2 at 2.75 Å) and 2 In at 2.69 and 2.71 Å", "In1": "4 Ni (2 at 2.61 and 2 at 2.69 Å) and 6 Zr (2 at 3.03 and 4 at 3.09 Å)", "In2": "3 Ni (2 at 2.61 and 1 at 2.71 Å), 1 In at 3.04 Å and 6 Zr (2 at 3.14, 2 at 3.15 and 2 at 3.25 Å)"}, "lowest_mixture_of_other_formulas": [{"formula": "Zr2Ni2In", "space_group": "P4/mbm", "share_of_atoms": 0.556, "formation_energy_eV_per_atom": -0.546, "structure_is_from": "the Materials Project"}, {"formula": "Zr2NiIn5", "space_group": "P4_2/mnm", "share_of_atoms": 0.296, "formation_energy_eV_per_atom": -0.398, "structure_is_from": "the Materials Project"}, {"formula": "Ni2ZrIn", "space_group": "Fm-3m", "share_of_atoms": 0.148, "formation_energy_eV_per_atom": -0.439, "structure_is_from": "the Materials Project"}], "energy_above_that_mixture_meV_per_atom": -11}, "structure": {"cell": {"a": 12.683, "b": 3.449, "c": 7.34}, "sites": [["Zr", "2e", 0.25, 0, 0.1636], ["Zr", "4i", 0.0486, 0, 0.7912], ["Ni", "2e", 0.25, 0, 0.5582], ["Ni", "4j", 0.0905, 0.5, 0.0664], ["In", "2f", 0.25, 0.5, 0.8246], ["In", "4j", 0.1135, 0.5, 0.433]], "relaxed_in": "r²SCAN", "before_relaxation": {"source": "a calculated one from the Alexandria database", "space_group": "Pmma", "cell": {"a": 12.817, "b": 3.458, "c": 7.412}, "sites": [["Zr", "2e", 0.25, 0, 0.1647], ["Zr", "4i", 0.049, 0, 0.7909], ["Ni", "2e", 0.25, 0, 0.5581], ["Ni", "4j", 0.0904, 0.5, 0.0666], ["In", "2f", 0.25, 0.5, 0.8258], ["In", "4j", 0.1128, 0.5, 0.4328]]}}, "notes_on_the_results": {"notes": ["Another structure of this formula, one built by analogy with a form of ZrNiAl, in space group P-62m, lies 12 meV per atom above the crystal.", "The relaxed crystal is itself among the listed phases, one from Alexandria.", "No lower state came from starting with parallel or opposed spins."]}, "run_times": {"relaxation_and_ground_state": ["The learned potential PET-OMat, first guess at the structure, which DFT may not use (18 atoms): 10 s on 4 vCPUs (Intel Xeon).", "r²SCAN single point, 3 runs (18 atoms): from 15 s (120 k-points, light settings) to 27 s (36 k-points, spin-polarised) on 4 vCPUs (AMD EPYC), summing to 62 s.", "r²SCAN single point, 10 runs: from 13 s (18 atoms, 270 k-points) to 67 s (36 atoms, 75 k-points, spin-polarised, light settings) on 16 vCPUs, summing to 4.5 min.", "r²SCAN relaxation (18 atoms, 165 k-points, 5 steps): 30 s on 16 vCPUs (Intel Xeon).", "r²SCAN single point with band energies (18 atoms, 144 k-points, bands at 150 k-points): 26 s on 16 vCPUs (AMD EPYC).", "Together these used 91 vCPU-minutes."]}}